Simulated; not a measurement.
{"formula": "MnP4", "space_group": "Cc", "property": "lattice thermal conductivity", "of": {"temperature_K": 300}, "method": {"name": "the phonons' Boltzmann equation with three-phonon, four-phonon and isotope scattering, and wave-like tunnelling between branches, on forces from r²SCAN", "program": "The DFT code, phono3py 4.13 and FourPhonon 1.3, with our own scripts for the force constants", "known_error": "In our test of r²SCAN near 300 K on 44 crystals that are bonded in three dimensions, it lay typically 13% above single crystals' measured values and 50% above polycrystals', and one in ten was off by a factor of 2."}, "notes": ["The conductivity is a mean over directions, for the perfect lattice as it is at 0 K, whether or not that survives to this temperature.", "The force constants were fitted to the forces in 142 randomly displaced supercells, with Born charges found by perturbation theory with r²SCAN.", "The strongest bonds set the cubic forces' share, which says little of a loosely held atom.", "The carriers' medians are weighted by the heat that each mode carries, and that of the free path needn't be the product of the other two. These medians follow whichever modes still carry the heat, so more scattering can raise them.", "Branches are counted from the lowest at each wavevector.", "The phonons' mesh has 450 wavevectors, and a listed mode's share of the heat is that of all its equivalent wavevectors together. The modes nearest Γ also stand for the longer waves that the mesh misses, so their shares, and those of the lowest frequencies, depend on the mesh.", "The grains' walls are taken to scatter every phonon. The values by axis within one grain include tunnelling.", "An element's sites are numbered in the order in which the structure lists them.", "Wavevectors q are in the reciprocal axes of the conventional cell."], "structure": {"cell": {"a": 5.096, "b": 10.503, "c": 10.859, "beta": 93.82}, "sites": [["Mn", "4a", 0, 0.1, 0], ["Mn", "4a", 0.2184, 0.2278, 0.2217], ["P", "4a", 0.0186, 0.1156, 0.7875], ["P", "4a", 0.0303, 0.4183, 0.7624], ["P", "4a", 0.1873, 0.4498, 0.9573], ["P", "4a", 0.1951, 0.2467, 0.4405], ["P", "4a", 0.2885, 0.0555, 0.5215], ["P", "4a", 0.3033, 0.2533, 0.021], ["P", "4a", 0.4135, 0.1199, 0.7113], ["P", "4a", 0.425, 0.4276, 0.6966]], "relaxed_in": "r²SCAN", "starting_structure": "a calculated one from the Materials Project"}, "values": {"conductivity_W_per_m_K": 44, "conductivity_by_axis_W_per_m_K": {"a": 50, "b": 42, "c": 39}, "isotopically_pure_conductivity_W_per_m_K": 44, "conductivity_in_100_nm_grains_W_per_m_K": 19, "conductivity_by_axis_within_one_100_nm_grain_W_per_m_K": {"a": 23, "b": 18, "c": 17}, "frequency_below_which_heat_is_carried_in_100_nm_grains_cm-1": {"50%": 158, "90%": 274}, "percent_of_heat_by_the_lowest_three_branches_in_100_nm_grains": 46, "lattice_thermal_diffusivity_mm2_per_s": 19, "isochoric_heat_capacity_MJ_per_m3_K": 2.27, "heat_carriers": {"median_free_path_nm": 130, "median_speed_km_per_s": 4.7, "median_lifetime_ps": 24, "percent_of_heat_capacity_that_carries_half_the_heat": 1.8}, "frequency_below_which_heat_is_carried_cm-1": {"50%": 122, "90%": 229}, "percent_of_heat_by_frequency_cm-1": {"0 to 50": 11, "50 to 100": 27, "100 to 150": 27, "150 to 200": 19, "200 to 250": 8, "250 to 300": 5, "over 300": 3}, "percent_of_heat_by_branch": {"1": 29, "2": 17, "3": 18, "4": 7, "5": 7, "6": 3, "7 to 60": 19}, "modes_that_carry_the_most_heat": [{"branch": 1, "at": "q = (1/9, 1/5, 0)", "equivalent_wavevectors": 4, "frequency_cm-1": 47, "speed_km_per_s": 4.8, "lifetime_ps": 190, "percent_of_heat": 2.1}, {"branch": 1, "at": "q = (0, 1/5, 0)", "equivalent_wavevectors": 2, "frequency_cm-1": 30, "speed_km_per_s": 4.8, "lifetime_ps": 350, "percent_of_heat": 2.0}, {"branch": 1, "at": "q = (0, 0, 1/5)", "equivalent_wavevectors": 2, "frequency_cm-1": 30, "speed_km_per_s": 4.8, "lifetime_ps": 280, "percent_of_heat": 1.6}, {"branch": 3, "at": "q = (0, 1/5, 1/5)", "equivalent_wavevectors": 4, "frequency_cm-1": 72, "speed_km_per_s": 8.0, "lifetime_ps": 53, "percent_of_heat": 1.5}, {"branch": 3, "at": "q = (0, 1/5, 0)", "equivalent_wavevectors": 2, "frequency_cm-1": 55, "speed_km_per_s": 8.6, "lifetime_ps": 73, "percent_of_heat": 1.4}, {"branch": 2, "at": "q = (0, 0, 1/5)", "equivalent_wavevectors": 2, "frequency_cm-1": 31, "speed_km_per_s": 5.0, "lifetime_ps": 220, "percent_of_heat": 1.4}, {"branch": 1, "at": "q = (1/9, 0, 0)", "equivalent_wavevectors": 2, "frequency_cm-1": 38, "speed_km_per_s": 5.2, "lifetime_ps": 160, "percent_of_heat": 1.4}, {"branch": 3, "at": "q = (1/9, 0, 0)", "equivalent_wavevectors": 2, "frequency_cm-1": 66, "speed_km_per_s": 8.9, "lifetime_ps": 47, "percent_of_heat": 1.1}], "heat_capacity_weighted_anharmonic_linewidth_percent_of_frequency": 0.18, "cubic_forces_at_classical_thermal_displacements_percent_of_harmonic": 12, "four_phonon_percent_of_heat_carrying_phonons_scattering": 2, "tunnelling_percent_of_conductivity": 0}, "ground_state": {"method": "r²SCAN", "program": "dft", "energy_above_hull_meV_per_atom": 0, "magnetic_order": "none"}, "notes_on_the_results": {"notes": ["The conductivity would be 3% higher without four-phonon scattering, and unchanged in the relaxation-time approximation.", "Our own correction for the longest sound waves, which phono3py's mesh samples poorly, gives 10% of the conductivity.", "By the fitted force constants, the lowest optical mode at Γ is 128 cm⁻¹, moving the atoms mostly along a, with 71% of its kinetic energy on P (15% on P8 and 12% on P2) and 29% on Mn (20% on Mn2); and the lowest mode of the waves that double the cell, at q = (0, 0, 1/2), is 72 cm⁻¹, moving the atoms mostly along b, with 70% of its kinetic energy on P and 30% on Mn (15% on Mn1 and 15% on Mn2). A mode can be low because its atoms are heavy, so these shares needn't show which atom is held most loosely.", "A separate calculation of its harmonic spectrum, by frozen waves, found no imaginary mode at its own wavevectors.", "The remaining notes are on the crystal's structure and ground state.", "At its size, the gap in r²SCAN is typically 20 to 40% too narrow, by our tests, and can be under half the real one."]}, "run_times": {"this_property": ["Drawing of randomly displaced supercells: 3 s on 4 vCPUs (AMD EPYC).", "r²SCAN single point, 146 runs: from 6 s (80 atoms, 6 k-points) to 45 s (100 atoms, 12 k-points) on 16 vCPUs, summing to 52 min.", "r²SCAN DFPT permittivity and Born charges with their ground state (20 atoms, 144 k-points, further k-points of its own for the field's response): 64 s on 16 vCPUs (AMD EPYC).", "phono3py and FourPhonon, phonon Boltzmann transport with three-phonon scattering and randomly sampled four-phonon processes, after a fit of force constants to given forces (20 atoms, 450 three-phonon q-points): 18 min on 16 vCPUs (Intel Xeon).", "Together these used 19 vCPU-hours."]}}